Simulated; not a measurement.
{"formula": "ZrTiO4", "space_group": "P2/c", "property": "band gap under pressure", "method": {"name": "r²SCAN, from cells of slightly less and more volume with the shape and atoms relaxed, at 0 K", "program": "dft", "known_error": "In our tests of r²SCAN on nine mostly stiff crystals without moments, the gap's dE/d ln V was on average 1.0 eV from the measured one and its dE/dP 7 meV per GPa, though a soft crystal's error per GPa can be many times that."}, "notes": ["The remaining notes are on the crystal's structure and ground state.", "In a wide-gap oxide of Ti, V, Nb, Ta, Mo or W, the gap in r²SCAN is typically 0 to 15% below the measured edge of absorption, by our tests."], "caution": "Some of these results are doubtful; see the notes after them.", "structure": {"cell": {"a": 4.9, "b": 5.188, "c": 5.046, "beta": 97.33}, "sites": [["Zr", "2e", 0, 0.2369, 0.25], ["Ti", "2f", 0.5, 0.6947, 0.25], ["O", "4g", 0.239, 0.0778, 0.5913], ["O", "4g", 0.256, 0.4354, 0.9944]], "relaxed_in": "r²SCAN", "starting_structure": "a calculated one from the Alexandria database"}, "values": {"gap_slope_with_pressure_meV_per_GPa": null, "gap_slope_with_log_volume_eV": null, "least_direct_gap_slope_with_log_volume_eV": null, "hydrostatic_bulk_modulus_GPa": 188}, "measured": ["Measured on ZrTiO4 (columbite-type (alpha-PbO2), disordered cations, Pbcn): bulk modulus 144 GPa (ceramic, 300 K, high-pressure x-ray diffraction)."], "ground_state": {"method": "r²SCAN", "program": "dft", "energy_above_hull_meV_per_atom": 5, "band_gap_eV": 3.49, "magnetic_order": "none"}, "notes_on_the_results": {"notes": ["With 2% less and more volume (steps of 0.02 in ln V), and the shape and atoms relaxed, the pressure changes by +4.34 and −3.18 GPa, which is a bulk modulus of 188 GPa. Each 1% of volume changes a by 0.17%, b by 0.69% and c by 0.12%, and the angles too.", "The r²SCAN gap changes by +7 meV when squeezed and by +14 meV when stretched. Those make no single slope. The squeezed side alone gives a dE/d ln V of −0.37 eV and the stretched side 0.70, and neither counts as a result.", "The least direct gap changes by +4 meV when squeezed and by −14 meV when stretched. Those make no single slope. The squeezed side alone gives a dE/d ln V of −0.19 eV and the stretched side −0.69, and neither counts as a result."]}, "run_times": {"this_property": ["r²SCAN relaxation in a fixed cell, 9 runs (12 atoms, 300 k-points): from 13 s (5 steps) to 62 s (7 steps) on 16 vCPUs, summing to 4.5 min.", "r²SCAN single point with band energies, 3 runs (12 atoms, bands at 74 k-points): from 7 s to 17 s (both of those: 90 k-points) on 4 vCPUs (AMD EPYC), summing to 35 s.", "Together these used 74 vCPU-minutes."]}}